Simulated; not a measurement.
{"formula": "Mg30ZnVO32", "space_group": "P4/mmm", "property": "magnetic ground state among collinear orders", "method": {"name": "r²SCAN+U (U = 1 eV on V)", "program": "dft", "known_error": "On oxides and halides with a U in our tests, it told rightly whether a magnet has a net moment or is an antiferromagnet in 158 of 184, missed measured ordered moments by 0.3 μB on average, and gave an order to 10 of 11 that really have none. Its competing phases and elements may have used any of our builds. Put on one zero, their energies agreed within 0.13 meV per atom in nine of ten, but about one magnetic run in fifty ended in another state."}, "notes": ["The moments are spins alone, and a site's is that within a sphere whose radius is about 0.4 of its atom's shortest bond.", "In our tests on oxides, the gap in r²SCAN with a U missed measured ones by 0.5 eV on average, and was about as often too wide as too narrow."], "caution": "Some of these results are doubtful; see the notes after them.", "values": {"magnetic_order": "ferromagnetic", "kind_of_order_is_decided_in_this_method": false, "net_moment_μB_per_formula_unit": 3.0, "magnetisation_T": 0.059, "site_moments_μB": {"V": 2.23}}, "structure": {"cell": {"a": 8.423, "c": 8.423}, "sites": [["Mg", "1a", 0, 0, 0], ["Mg", "1c", 0.5, 0.5, 0], ["Mg", "2e", 0, 0.5, 0.5], ["Mg", "2f", 0, 0.5, 0], ["Mg", "4j", 0.2499, 0.2499, 0], ["Mg", "4k", 0.2495, 0.2495, 0.5], ["Mg", "8s", 0.2499, 0, 0.25], ["Mg", "8t", 0.2495, 0.5, 0.2496], ["Zn", "1b", 0, 0, 0.5], ["V", "1d", 0.5, 0.5, 0.5], ["O", "2g", 0, 0, 0.247], ["O", "2h", 0.5, 0.5, 0.2455], ["O", "4i", 0, 0.5, 0.2494], ["O", "4l", 0.25, 0, 0], ["O", "4m", 0.2523, 0, 0.5], ["O", "4n", 0.2496, 0.5, 0], ["O", "4o", 0.2456, 0.5, 0.5], ["O", "8r", 0.25, 0.25, 0.2504]], "relaxed_in": "r²SCAN+U (U = 1 eV on V)", "starting_structure": "a calculated one from the Materials Project"}, "ground_state": {"method": "r²SCAN+U", "program": "dft", "energy_above_hull_meV_per_atom": 13}, "notes_on_the_results": {"notes": ["The magnetic order is undecided, since the lowest states are too close to rank with confidence. One of them has opposed spins and no net moment, and the values are for another. The spins lie 8.4 Å or more apart and hardly couple, so they would be paramagnetic at all but the lowest temperatures.", "This is the lowest state found from seven collinear starts. With the full k-points, and relaxed only where that promised a gain, the best other state, in which the share of V–V pairs that are opposed is 1/3 at 8.42 Å, lies within 0.1 meV per V of it."]}}